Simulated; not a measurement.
{"property": "binding of a point defect to a dislocation", "host": "GaP", "host_structure": "zinc-blende", "dislocation": "30° Shockley partial", "burgers_vector": "1/6⟨112⟩, 2.23 Å long", "line": "⟨110⟩", "glide_plane": "{111}", "core": "P core", "form": "glide set, with its core atoms paired along the line", "defect": "Sn in place of Ga", "series": ["Substitutes for Ga, and its vacancy, at the 30° Shockley partial (P core) in GaP, by defect", "Sn in place of Ga at the dislocations of GaP, by dislocation"], "definition": "The defect's energy in the perfect crystal less that at its best place found at the core, each over the same cell without it, so that a positive value means attraction. The defect is defined by the atoms added and removed, and may take any shape. The main value has the Fermi level at the middle of each method's own gap, and on each side the charge that HSE06 makes stable there, among those found. The cores' own bands keep their filling.", "cell": "A periodic cell of 576 atoms, 15.4 Å long along the line, has two straight dislocations of opposite sign, joined by a ribbon of intrinsic stacking fault. Each lies 19 Å from the nearest other, and the cell was strained to cancel its mean stress, except along the line. The two cores are chemically unlike, and can carry opposite charges, which shifts each one's electrostatic potential. One dislocation takes the defect.", "method": "Plane-wave PAW DFT in our DFT code, at 0 K, with no vibrations or spin–orbit coupling. Every run has a cutoff of 330 eV (the middle of its fade, and below the program's default for many elements) and Gaussian smearing of 0.01 eV. r²SCAN relaxed the structures, at its own lattice. The values in HSE06 and a dielectric-dependent r²SCAN hybrid (10.7% exact exchange, which is 1/ε∞ in r²SCAN) are single points on those. Each supercell's energy follows our DFT code's search for lower electronic states, magnetic ones included. The reference is a perfect supercell of 576 atoms with the same length along the line. Forces are under 0.02 eV/Å, at the k-point (¼, ¼, ¼). Charged cells have Kumagai and Oba's correction, with r²SCAN's static permittivity (a mean of 11.4), and the two cells are aligned by the potential at the atoms farthest from the cores. A charge counts only where our own test finds its carriers bound to the defect, and not spread through the cell or along a core. A carrier that only a hybrid's own relaxation would trap is missed.", "search": "At the core the learned potential PET-MAD made 67 relaxations, from unlike sites and from random leaps. At each charge of the main search another learned potential relaxed 47 starts. DFT relaxed 38 structures: the lowest of those and some sites picked for their strain or bonding, and at other charges its own lowest and some with a bond opened, and some for their likeness to the crystal's best. The perfect crystal was searched likewise, with 4 in DFT.", "known_errors": "This kind of calculation missed its small check against measurements. In Si, r²SCAN binds neutral O 44% and neutral B 90% more strongly than measured, and neutral Au 53% more weakly, though measurements average over sites. A weaker check of sites, mostly against images of nitride alloys, passed with 9 of 10: in eight cases in GaN, AlN and diamond (four from one experiment) r²SCAN puts the solute on the observed side of the core, as its size alone would, and in GaN it picks the dislocation that gathers more Al, but not the one that gathers more Mg. Binding energies in other hosts, and the charge levels, are unchecked. In 15 repeats, a cell with 1.8 times the atoms changed r²SCAN's binding by 0.025 eV (3%) on average, and by up to 0.08 eV (20%) for a charged dopant in GaAs. In 5, a longer line changed it by 0.016 eV (1%) on average. In 29 random cases, two searches from different seeds, one twice as wide and neither with exchanges of atoms, gave main values within 0.05 eV in 25. For a vacancy and an interstitial in SiC they differed by 0.6 and 0.7 eV (19 and 66%). In 6 cases the energy at some charge differed by over 0.1 eV, so the other charges and the levels are less sure. On 67 bindings in 14 semiconductors, r²SCAN in VASP differed by 0.024 eV (2%) on average, and at most by 0.18 eV (43%), for Cu in InP. That leaves out five in which VASP ended in another spin state, and those in which it gave no value. In 58 tests of r²SCAN, PBEsol and RPBE on small cells, these settings gave forces within 0.5% of those at 600 eV with the default cores.", "doubts": ["A charged defect's binding here includes the electrostatic potential of a charged line, which depends on the distance to the other core, and in a real crystal on its screening."], "charge": {"at_the_core": -1, "in_the_perfect_crystal": 1}, "binding_energy_eV": {"r²SCAN": 0.47, "HSE06": 0.19, "dielectric-dependent r²SCAN hybrid": 0.39}, "agreement": "All find attraction. They span 0.28 eV, or 80% of their mean size.", "by_charge": {"+1": {"r²SCAN at the core": "4 P at 2.48–2.58 Å, 0.0 μB", "r²SCAN in the perfect crystal": "4 P at 2.50 Å, 0.0 μB", "binding_eV": {"r²SCAN": -0.01, "HSE06": -0.05}}, "0": {"r²SCAN at the core": "4 P at 2.56–2.60 Å, 1.0 μB", "r²SCAN in the perfect crystal": "leaves electrons in a band"}, "−1": {"r²SCAN at the core": "4 P at 2.45–2.56 Å, 0.0 μB", "r²SCAN in the perfect crystal": "leaves electrons in a band"}, "−2": {"r²SCAN at the core": "5 P at 2.55–2.98 Å, 1.0 μB, but not stable while the clean core is neutral, so the core itself may hold these carriers", "r²SCAN in the perfect crystal": "not calculated"}, "−3": {"r²SCAN at the core": "5 P at 2.47–2.91 Å, 0.0 μB, but not stable while the clean core is neutral, so the core itself may hold these carriers", "r²SCAN in the perfect crystal": "not calculated"}}, "charge_levels": {"about": "Transitions between the charges that count, in eV above the perfect crystal's valence edge, so with no shallow, hydrogen-like ones. HSE06 has only the charges that r²SCAN makes stable, or nearly so, in or near its gap, at the core or in the crystal. The core's are given only within the window in which the clean core stays neutral, as judged by the clean array's bands and by opening a bond to trap two carriers.", "r²SCAN": {"crystal's_gap": 1.85, "in_the_perfect_crystal": "none found", "window": [0.29, 1.0], "at_the_core": {"+1/−1": 0.68}, "binding_eV_with_the_Fermi_level_at_the_window's_ends": [-0.01, 0.62]}, "HSE06": {"crystal's_gap": 2.23, "in_the_perfect_crystal": "none found", "window": [0.36, 1.34], "at_the_core": {"+1/−1": 1.0}, "binding_eV_with_the_Fermi_level_at_the_window's_ends": [-0.05, 0.63]}}, "by_place": {"about": "r²SCAN's binding at each unlike place that it relaxed, with the charge +1 there and in the perfect crystal. It leaves out 1 where the defect didn't hold that charge or the other dislocation changed, which may be lower.", "columns": ["x from the core's middle (Å)", "y", "the clean site's volume (% over the crystal's)", "nearest atoms", "binding (eV)"], "rows": [[-8.6, 9.7, 0.2, "4 P at 2.50 Å", 0.02, "between the dislocations"], [0.4, 3.3, 3.7, "4 P at 2.48–2.58 Å", -0.01], [-3.0, 3.4, 0.5, "4 P at 2.51–2.52 Å", -0.02], [-3.1, 3.4, 0.2, "4 P at 2.50–2.53 Å", -0.02], [0.4, 3.3, 5.7, "4 P at 2.48–2.58 Å", -0.03], [3.8, 3.3, 2.2, "4 P at 2.49–2.54 Å", -0.03], [5.1, 0.2, 0.9, "4 P at 2.50–2.52 Å", -0.07], [-2.2, 0.2, 8.9, "4 P at 2.51–2.58 Å", -0.1], [1.8, 0.2, 9.5, "4 P at 2.51–2.59 Å", -0.13], [0.9, -6.3, -2.9, "4 P at 2.45–2.49 Å", -0.18], [2.0, 0.2, -0.3, "4 P at 2.48–2.51 Å", -0.23]]}, "structures_in_r²SCAN": {"about": "Of the main states. Atoms are given in Å from the guest, with z along the line, and at the core y normal to {111}. The crystal's nearest neighbours are 2.36 Å apart. A Löwdin charge depends on its basis, and suits only a comparison of the two places.", "clean_core": {"period_ang": 7.71, "in_7.71_ang_of_line": {"rings_of_3_4_5_or_7_atoms": {"5": 3}, "atoms_without_their_four_usual_neighbours": {"P bonded to 3 Ga and 1 P": 2}}, "shortest_and_longest_bonds_ang": {"Ga–P": [2.31, 2.46], "P–P": [2.26, 2.26]}, "least_and_greatest_bond_angle_deg": [90, 126]}, "at_the_core": {"ang_from_the_core's_middle": 2.1, "side": "level with its middle", "clean_site's_Voronoi_volume_percent_over_the_crystal's": 0.5, "clean_site's_neighbours": {"P": 4}, "electron's_potential_energy_at_the_clean_site_over_the_far_atoms'_eV": -0.2, "nearest_atoms": "4 P at 2.45–2.56 Å", "ang_off_its_site": 0.2, "host_atoms_that_moved_over_0.3_bonds": 2, "Lowdin_charge_e": 0.58, "moment_added_to_the_cell_muB": 0.0, "charge_correction_eV": 0.07, "atoms": ["Sn 0.00 0.00 0.00", "P 1.91 -0.98 -1.19", "P -1.24 -0.81 2.02", "P 0.23 2.49 0.39", "P -1.29 -0.78 -2.07", "Ga -0.94 3.17 -1.60", "Ga 1.92 -3.18 -0.44", "Ga -1.36 -3.19 1.77", "Ga -0.06 0.04 3.93", "Ga -3.46 0.05 -1.90", "Ga -0.03 -0.01 -3.96", "Ga -3.43 0.06 1.99", "P -0.29 -3.96 -0.21", "Ga 3.96 -0.01 -0.80", "Ga -1.37 -3.16 -2.11", "Ga -0.95 3.21 2.33", "Ga 2.56 3.13 0.70", "P 0.24 2.33 -3.49"]}, "in_the_perfect_crystal": {"nearest_atoms": "4 P at 2.50 Å", "ang_off_its_site": 0.0, "host_atoms_that_moved_over_0.3_bonds": 0, "Lowdin_charge_e": 0.58, "moment_added_to_the_cell_muB": 0.0, "charge_correction_eV": 0.07, "atoms": ["Sn 0.00 0.00 0.00", "P 1.18 -0.83 -2.04", "P 1.18 -0.83 2.04", "P -2.35 -0.83 0.00", "P 0.00 2.50 0.00", "Ga -0.02 0.01 -3.91", "Ga -0.02 0.01 3.91", "Ga -3.38 0.01 -1.97", "Ga -3.38 0.01 1.97", "Ga -1.14 3.18 1.97", "Ga -1.14 3.18 -1.97", "Ga 2.28 3.18 0.00", "Ga 3.40 0.01 -1.94", "Ga -2.24 -3.21 0.00", "Ga 1.12 -3.21 -1.94", "Ga 1.12 -3.21 1.94", "Ga 3.40 0.01 1.94"]}}, "run_times": ["r²SCAN relaxation of the host alone in the dipole's cell, with a search for lower electronic states, in our DFT code (576 atoms): 46 s on one H200.", "a search of a defect's sites and shapes, with the learned potential PET-MAD, 2 runs (576 atoms): 151 to 166 s each on 16 vCPUs (AMD EPYC, Intel Xeon).", "r²SCAN relaxation of the defect in the dipole's cell, with a search for lower electronic states, in our DFT code, 38 runs (576 atoms): 41 to 176 s each on one H100.", "relaxations with a learned potential, and not DFT, 8 runs (576 atoms): 4 to 11 s each on one shared H100.", "r²SCAN relaxation of the host after the guest has left, in the dipole's cell, with a search for lower electronic states, in our DFT code, 6 runs (576 atoms): 45 to 74 s each on one H100.", "HSE06 single point of the defect in the dipole's cell, with a search for lower electronic states, in our DFT code, 4 runs (576 atoms): 87 to 99 s each on one H100.", "HSE06 single point of the host alone in the dipole's cell, with a search for lower electronic states, in our DFT code (576 atoms): 86 s on one H100.", "r²SCAN relaxation of carriers that the clean core traps, in the dipole's cell, with a search for lower electronic states, in our DFT code, 2 runs (576 atoms): 45 to 58 s each on one H200.", "HSE06 single point of carriers that the clean core traps, in the dipole's cell, with a search for lower electronic states, in our DFT code (576 atoms): 82 s on one H200.", "dielectric-dependent r²SCAN hybrid single point of the defect in the dipole's cell, with a search for lower electronic states, in our DFT code (576 atoms): 119 s on one H100.", "dielectric-dependent r²SCAN hybrid single point of the host alone in the dipole's cell, with a search for lower electronic states, in our DFT code (576 atoms): 116 s on one H200.", "r²SCAN relaxation of the host alone in the perfect supercell, with a search for lower electronic states, in our DFT code (576 atoms): 35 s on one H200.", "r²SCAN relaxation of the defect in the perfect supercell, with a search for lower electronic states, in our DFT code, 4 runs (576 atoms): 42 to 102 s each on one H200.", "HSE06 single point of the defect in the perfect supercell, with a search for lower electronic states, in our DFT code (576 atoms): 82 s on one H200.", "HSE06 single point of the host alone in the perfect supercell, with a search for lower electronic states, in our DFT code (576 atoms): 79 s on one H200.", "dielectric-dependent r²SCAN hybrid single point of the defect in the perfect supercell, with a search for lower electronic states, in our DFT code (576 atoms): 114 s on one H200.", "dielectric-dependent r²SCAN hybrid single point of the host alone in the perfect supercell, with a search for lower electronic states, in our DFT code (576 atoms): 112 s on one H200."]}